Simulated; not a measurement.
{"material": "amorphous SiO₂/largely crystalline HfO₂ with an oxide layer of Ac, at 3.6×10¹⁴ cations/cm²", "family": "thinner and thicker dipole layers between amorphous silica and largely crystalline hafnia", "design": {"dopant": "Ac", "codopant": null, "share": 50, "cations": 4}, "added_cations_1e14_per_cm2": {"Ac": 3.63}, "method": "Learned potentials made this structure. NEP89 quenched the two films, and PET-MAD relaxed them, and then, with every mass set to 25 u, melted the middle of the stack at 5000 K, held it at 3200 K for 4.5 ps, cooled it to 1400 K in 9 ps and then to 100 K, and relaxed it. r²SCAN at 500 eV (PAW, Γ point, dipole correction) then relaxed it for up to 12 steps, towards 0.12 eV/Å. Atoms tagged 0 stayed where the potentials put them, and those tagged 2 moved as one body. The undoped stacks' and crystalline oxides' values were calculated beforehand in the DFT code, with the same PAW files. A threshold shift is the vacuum step of a blank, which is the same stack with a layer of HfO₂, less this stack's. The blank's layer has as many cations as this one. What HSE06 adds to the blank is taken from a blank with eight. No cell was tested for whether bonds still join the silica to the hafnia.", "check_against_measurements": "At this dose the method failed its check. With La, Al and Y, mean shifts from the blank were 0.165 V off, where predicting no shift gives 0.166, though the three came out in the measured order. From the stack with no layer, which wasn't the check's zero, they were 0.05 V off. The measured values were interpolated or scaled from other doses, and the other elements and quantities are unchecked at this one. No measured shift was compared for Ac.", "limits": "There is no silicon channel, gate metal or fixed charge, and the layer was put at the interface by hand. The potentials have no explicit long-range electrostatics. PET-MAD's energies favour large dipoles more than r²SCAN's do, so it probably exaggerates differences between layers. The slab's free faces can set its gap. The melt's height is fixed by an assumed volume for each oxide, which the added thickness mostly repeats.", "note": "This is one small glass. Its step scatters from glass to glass by 0.6 to 1.2 V, depending on the layer, so only the mean of many is a prediction. A state's shares are as the DFT code divides it among the atoms, and another division would give other shares.", "zero_of_the_shifts": "The blank only adds HfO₂ to HfO₂, which should shift nothing, yet its vacuum step lies 0.21 ± 0.05 V from that of the stack with no layer, for an unknown cause. So the zero of these shifts is unsure by about that much, and those from the blank were mostly more negative than the measured ones.", "threshold_shift_of_all_cells_V": {"mean": -0.321, "standard_error": 0.074, "cells": 128, "mean_from_the_stack_with_no_layer": -0.108}, "r2SCAN": {"vacuum_step_hafnia_less_silica_eV": -2.298, "slab_gap_eV": 3.542, "highest_filled_state_shares": {"Si": 0.03, "O": 0.95, "Hf": 0.0, "Ac": 0.02}, "lowest_empty_state_shares": {"Si": 0.0, "O": 0.39, "Hf": 0.61, "Ac": 0.0}, "threshold_shift_V": 1.632, "largest_force_left_eV_per_angstrom": 0.355, "dopants": {"Ac": {"effective_coordination_number": 6.21, "oxygen_bond_angstrom": 2.556, "share_of_its_oxygens_on_Si": 0.57, "share_of_its_oxygens_on_Hf": 0.57}}, "Si_O_Si_bridges": 41, "oxygens_on_one_Si": 14, "O_O_bonds": 0}, "structure_from_the_learned_potentials": {"cell_angstrom": [10.5, 10.5, 28.0], "elements": "Si O Si O O O O O O Si O O Si O O O Si O O O Si O O O Si O O O O O Si O Si Si Si Si Si Si O O O O O Si Si O O O Si O O Si O Si Si O O Si O Si O O O O Si O O O O O Si O O O O Hf O O O O Hf O O Hf O Hf Hf O O O O O Hf O Hf O Hf O Hf Hf Hf O Hf O Hf O Hf O Hf O O Hf O O Hf O Hf O O O O O O Hf Hf Hf Hf O O O O Hf O O O O O O O O O Hf O O O Ac Ac O O Ac O O Ac O", "tags": "1101011001111011100000001111101011110001110010010010100110011011100100011222211212221212111121121112121222112221121122111211122112222222111122121111111111", "positions_angstrom": [[8.266, 6.554, 14.073], [8.387, 0.481, 12.241], [9.562, 9.841, 6.369], [7.015, 9.478, 15.381], [8.583, 8.67, 5.761], [1.481, 6.313, 11.081], [2.202, 1.475, 12.057], [3.155, 3.699, 7.924], [9.185, 4.072, 5.664], [3.804, 4.45, 13.803], [2.573, 0.238, 9.847], [0.048, 0.628, 10.682], [7.941, 8.11, 9.576], [2.905, 9.26, 7.657], [4.113, 8.55, 9.691], [5.994, 2.873, 10.166], [2.726, 9.244, 9.242], [1.441, 1.63, 7.36], [7.373, 2.01, 5.844], [2.531, 6.176, 7.374], [7.741, 3.559, 6.295], [5.068, 5.57, 7.654], [2.299, 7.861, 5.433], [6.284, 1.317, 8.115], [1.542, 1.288, 10.586], [1.461, 2.67, 9.68], [9.41, 7.277, 9.916], [3.401, 5.724, 14.704], [8.37, 9.614, 9.998], [8.574, 0.166, 7.386], [9.869, 8.235, 13.354], [7.752, 3.458, 7.951], [5.121, 8.205, 10.93], [7.057, 2.444, 9.059], [7.032, 3.899, 14.132], [8.922, 0.48, 10.711], [7.122, 0.737, 6.859], [2.515, 6.272, 5.756], [0.587, 4.054, 7.379], [5.336, 9.536, 11.777], [5.53, 4.674, 14.055], [3.549, 5.485, 9.777], [2.121, 0.061, 5.456], [1.067, 1.28, 5.791], [5.395, 9.699, 15.36], [4.037, 5.784, 5.279], [10.129, 0.573, 5.456], [1.366, 8.426, 9.628], [3.575, 5.255, 8.208], [0.416, 9.106, 6.881], [8.05, 5.048, 13.524], [7.108, 8.424, 6.46], [9.899, 6.872, 14.407], [5.492, 5.781, 6.093], [1.964, 9.177, 6.33], [7.143, 6.758, 15.225], [6.601, 7.634, 10.424], [1.657, 3.068, 8.096], [7.347, 8.009, 8.019], [3.092, 5.941, 11.235], [8.279, 7.857, 13.053], [6.373, 9.893, 6.3], [4.19, 7.066, 11.731], [3.329, 4.682, 12.271], [0.435, 7.515, 10.574], [0.985, 2.749, 5.082], [1.237, 5.369, 5.208], [8.283, 1.726, 9.886], [6.233, 7.219, 5.827], [6.572, 4.59, 5.767], [0.334, 4.105, 5.779], [4.529, 8.279, 15.356], [7.536, 3.52, 15.63], [2.254, 8.262, 21.098], [0.492, 3.328, 22.913], [4.003, 7.148, 21.385], [5.749, 5.742, 20.899], [1.978, 4.124, 17.56], [3.961, 1.73, 19.219], [7.508, 0.522, 22.85], [5.708, 0.5, 18.775], [3.999, 3.332, 22.911], [0.498, 0.52, 22.856], [3.997, 1.897, 21.386], [5.756, 2.114, 17.409], [0.503, 7.145, 21.391], [0.519, 2.657, 17.182], [7.495, 3.331, 22.909], [5.089, 4.795, 16.923], [5.705, 7.246, 17.357], [2.404, 9.568, 16.986], [3.479, 3.006, 14.38], [9.246, 4.481, 22.486], [5.202, 10.017, 16.987], [5.692, 5.711, 18.802], [2.242, 0.485, 20.901], [9.256, 0.146, 18.706], [9.098, 1.55, 17.201], [7.653, 2.952, 17.562], [2.245, 4.48, 22.486], [2.189, 0.266, 18.725], [5.747, 3.013, 21.091], [9.09, 5.695, 18.791], [3.996, 5.772, 22.852], [0.493, 1.895, 21.384], [4.01, 8.58, 22.913], [7.584, 8.299, 17.136], [7.457, 6.948, 19.241], [5.748, 4.482, 22.48], [7.503, 8.581, 22.911], [5.754, 8.265, 21.09], [3.938, 8.412, 17.624], [2.432, 1.67, 17.131], [9.246, 5.741, 20.906], [2.381, 5.676, 18.787], [0.352, 1.992, 15.299], [9.256, 9.733, 22.482], [9.257, 8.263, 21.098], [2.657, 6.865, 17.184], [4.042, 4.41, 19.158], [0.502, 9.615, 18.834], [0.508, 8.578, 22.918], [7.31, 4.466, 18.798], [5.131, 6.272, 15.531], [3.914, 3.089, 17.65], [7.499, 1.897, 21.38], [5.756, 9.73, 22.481], [9.605, 4.05, 17.727], [3.964, 9.705, 19.141], [5.751, 0.488, 20.899], [7.494, 5.774, 22.858], [7.503, 7.148, 21.385], [4.0, 0.522, 22.855], [2.244, 3.009, 21.101], [9.252, 0.488, 20.895], [2.24, 5.737, 20.903], [0.514, 1.675, 19.049], [7.347, 9.65, 18.653], [4.009, 6.985, 19.275], [9.195, 9.489, 16.928], [0.497, 5.77, 22.863], [2.255, 9.731, 22.487], [7.516, 1.632, 19.244], [9.246, 3.015, 21.093], [10.354, 9.455, 14.288], [5.518, 1.323, 11.869], [0.57, 8.006, 16.573], [0.199, 8.274, 12.002], [0.502, 6.485, 19.092], [8.675, 0.8, 14.585], [6.992, 2.514, 13.367], [4.804, 0.304, 14.387], [2.34, 0.943, 14.362], [8.987, 6.864, 17.182]]}, "structure_after_r2SCAN": {"cell_angstrom": [10.5, 10.5, 28.0], "elements": "Si O Si O O O O O O Si O O Si O O O Si O O O Si O O O Si O O O O O Si O Si Si Si Si Si Si O O O O O Si Si O O O Si O O Si O Si Si O O Si O Si O O O O Si O O O O O Si O O O O Hf O O O O Hf O O Hf O Hf Hf O O O O O Hf O Hf O Hf O Hf Hf Hf O Hf O Hf O Hf O Hf O O Hf O O Hf O Hf O O O O O O Hf Hf Hf Hf O O O O Hf O O O O O O O O O Hf O O O Ac Ac O O Ac O O Ac O", "tags": "1101011001111011100000001111101011110001110010010010100110011011100100011222211212221212111121121112121222112221121122111211122112222222111122121111111111", "positions_angstrom": [[7.714, 7.102, 13.694], [8.459, 0.63, 12.209], [9.562, 9.841, 6.369], [6.326, 10.11, 15.042], [8.583, 8.67, 5.761], [1.356, 6.559, 11.017], [2.048, 1.649, 11.98], [3.155, 3.699, 7.924], [9.185, 4.072, 5.664], [3.286, 4.924, 13.818], [2.546, 0.375, 9.835], [-0.058, 0.711, 10.482], [7.823, 8.233, 9.592], [2.905, 9.26, 7.657], [3.969, 8.636, 9.741], [5.768, 3.007, 9.978], [2.631, 9.35, 9.231], [1.441, 1.63, 7.36], [7.373, 2.01, 5.844], [2.531, 6.176, 7.374], [7.741, 3.559, 6.295], [5.068, 5.57, 7.654], [2.299, 7.861, 5.433], [6.284, 1.317, 8.115], [1.405, 1.373, 10.52], [1.408, 2.769, 9.667], [9.288, 7.436, 9.943], [2.848, 6.357, 14.381], [8.214, 9.761, 9.955], [8.574, 0.166, 7.386], [9.441, 8.761, 13.16], [7.752, 3.458, 7.951], [4.995, 8.346, 10.971], [6.948, 2.52, 9.037], [6.453, 4.423, 13.732], [8.812, 0.61, 10.649], [7.122, 0.737, 6.859], [2.515, 6.272, 5.756], [0.587, 4.054, 7.379], [5.138, 9.695, 11.812], [4.962, 5.161, 13.865], [3.446, 5.53, 9.776], [2.121, 0.061, 5.456], [1.067, 1.28, 5.791], [4.735, 10.4, 15.014], [4.037, 5.784, 5.279], [10.129, 0.573, 5.456], [1.212, 8.661, 9.615], [3.575, 5.255, 8.208], [0.416, 9.106, 6.881], [7.457, 5.595, 13.127], [7.108, 8.424, 6.46], [9.283, 7.405, 14.251], [5.492, 5.781, 6.093], [1.964, 9.177, 6.33], [6.484, 7.364, 14.707], [6.451, 7.794, 10.406], [1.657, 3.068, 8.096], [7.347, 8.009, 8.019], [2.924, 6.086, 11.187], [7.9, 8.39, 12.67], [6.373, 9.893, 6.3], [4.092, 7.133, 11.729], [2.896, 4.812, 12.255], [0.29, 7.748, 10.581], [0.985, 2.749, 5.082], [1.237, 5.369, 5.208], [8.153, 1.888, 9.931], [6.233, 7.219, 5.827], [6.572, 4.59, 5.767], [0.334, 4.105, 5.779], [3.8, 9.037, 15.002], [6.974, 4.092, 15.236], [1.442, 9.174, 20.747], [-0.321, 4.24, 22.562], [3.191, 8.06, 21.034], [4.936, 6.653, 20.548], [1.165, 4.97, 17.209], [3.172, 2.614, 18.856], [6.695, 1.433, 22.499], [4.901, 1.381, 18.426], [3.187, 4.244, 22.56], [-0.315, 1.431, 22.505], [3.184, 2.809, 21.036], [4.972, 2.931, 17.047], [-0.309, 8.057, 21.04], [-0.279, 3.521, 16.857], [6.683, 4.243, 22.558], [4.494, 5.598, 16.567], [4.967, 8.047, 16.974], [1.674, 10.417, 16.612], [2.874, 3.743, 14.847], [8.433, 5.393, 22.135], [4.57, 10.752, 16.657], [4.9, 6.548, 18.433], [1.429, 1.397, 20.55], [8.49, 1.05, 18.404], [8.333, 2.424, 16.919], [6.868, 3.819, 17.215], [1.433, 5.392, 22.136], [1.433, 1.128, 18.401], [4.935, 3.924, 20.74], [8.278, 6.557, 18.445], [3.183, 6.684, 22.502], [-0.319, 2.806, 21.033], [3.197, 9.492, 22.562], [6.771, 9.22, 16.956], [6.641, 7.854, 18.922], [4.936, 5.394, 22.13], [6.69, 9.493, 22.56], [4.941, 9.177, 20.739], [3.176, 9.219, 17.249], [1.61, 2.487, 16.851], [8.434, 6.653, 20.555], [1.591, 6.508, 18.428], [-0.354, 2.755, 15.023], [8.444, 10.645, 22.131], [8.444, 9.174, 20.747], [1.881, 7.686, 16.856], [3.257, 5.281, 18.698], [-0.26, 10.509, 18.509], [-0.304, 9.49, 22.568], [6.53, 5.343, 18.474], [4.556, 7.054, 15.121], [3.136, 3.946, 17.131], [6.686, 2.809, 21.029], [4.944, 10.642, 22.13], [8.803, 4.926, 17.39], [3.196, 10.563, 18.762], [4.938, 1.4, 20.548], [6.682, 6.685, 22.507], [6.691, 8.06, 21.035], [3.187, 1.433, 22.504], [1.432, 3.921, 20.75], [8.439, 1.4, 20.544], [1.427, 6.648, 20.552], [-0.284, 2.571, 18.76], [6.585, 10.565, 18.458], [3.228, 7.862, 18.93], [8.385, 10.384, 16.66], [-0.315, 6.682, 22.512], [1.442, 10.642, 22.136], [6.704, 2.554, 18.915], [8.433, 3.927, 20.742], [9.94, 9.952, 14.145], [4.73, 1.561, 11.554], [-0.25, 8.815, 16.359], [0.017, 8.533, 11.991], [-0.302, 7.338, 18.746], [8.059, 1.457, 14.345], [6.392, 3.011, 12.992], [4.162, 1.042, 14.078], [1.658, 1.503, 14.382], [8.113, 7.736, 16.877]]}, "run_times": ["melt and quench of 2 cells with the learned potential PET-MAD, 64 runs (154 atoms): 1,925 to 4,629 s each on 4 vCPUs (AMD EPYC, Intel Xeon).", "r²SCAN relaxation, 128 runs (154 atoms): 229 to 1,231 s each on 16 vCPUs (AMD EPYC, Intel Xeon).", "HSE06 single point, 4 runs (154 atoms): 626 to 1,275 s each on 16 vCPUs (AMD EPYC)."]}